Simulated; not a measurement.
{"formula": "YRuO4", "space_group": "P2_1/c", "property": "magnetic ordering temperature, exchange couplings and magnons", "method": {"name": "r²SCAN linear response, with a classical Monte Carlo", "program": "The DFT code and UppASD 6.0.2"}, "notes": ["The spins are turned slightly, with all the electrons free to relax, and the energy is mapped on E = −Σ J e·e over pairs of unit vectors, so a positive J favours parallel spins.", "The magnons are from linear spin-wave theory without anisotropy.", "The Curie–Weiss temperature is much rougher than an ordering temperature, and can have the wrong sign where couplings compete.", "A coupling's neighbours are the number of such pairs that an atom of its first site has, on average.", "With the same couplings, quantum spins S would have mean-field and Curie–Weiss temperatures (S + 1)/S times as large as these classical ones.", "An element's sites are numbered as they come in the structure.", "The remaining notes are on the crystal's structure and ground state.", "r²SCAN can choose the wrong magnetic order, or give one to a crystal that really has none."], "caution": "The crystal's structure or ground state is in some doubt; see the notes after the results.", "structure": {"cell": {"a": 7.444, "b": 5.297, "c": 7.377, "beta": 99.27}, "sites": [["Y", "4e", 0.1546, 0.218, 0.3945], ["Ru", "4e", 0.3365, 0.7287, 0.1975], ["O", "4e", 0.1113, 0.5183, 0.1746], ["O", "4e", 0.1833, 0.0046, 0.1221], ["O", "4e", 0.3309, 0.6351, 0.9436], ["O", "4e", 0.4374, 0.0994, 0.8019]], "relaxed_in": "r²SCAN", "starting_structure": "a calculated one from the Alexandria database"}, "values": {"neel_temperature_K": 214, "mean_field_temperature_K": 441, "curie_weiss_temperature_K": -537, "model_keeps_the_order": true, "magnon_bandwidth_meV": 91, "fastest_magnon_speed_km_per_s": 36, "slowest_magnon_speed_km_per_s": 9.9, "mean_spins_with_what_they_induce_μB": {"Ru": 2.58}, "chief_couplings": [{"pair": "Ru–Ru", "distance_Å": 3.6, "neighbours": 2, "spins": "opposed", "J_meV": -37.8}, {"pair": "Ru–Ru", "distance_Å": 3.7, "neighbours": 2, "spins": "opposed", "J_meV": -23.9}, {"pair": "Ru–Ru", "distance_Å": 5.0, "neighbours": 1, "spins": "parallel", "J_meV": -4.0}, {"pair": "Ru–Ru", "distance_Å": 5.3, "neighbours": 3, "spins": "parallel", "J_meV": -3.3}, {"pair": "Ru–Ru", "distance_Å": 5.53, "neighbours": 1, "spins": "parallel", "J_meV": -2.2}, {"pair": "Ru–Ru", "distance_Å": 5.9, "neighbours": 1, "spins": "opposed", "J_meV": -0.8}, {"pair": "Ru–Ru", "distance_Å": 7.38, "neighbours": 2, "spins": "parallel", "J_meV": 1.8}]}, "ground_state": {"method": "r²SCAN", "program": "dft", "energy_above_hull_meV_per_atom": 0, "magnetic_order": "antiferromagnetic"}, "notes_on_the_results": {"notes": ["In this calculation it is an insulator. The moment on O2 (0.18 μB) counts as induced, and not as a spin. Induced moments are by Hirshfeld's partitioning.", "All of one atom's couplings add up to: Ru +114 meV. In such a sum each counts as positive where it favours this order. The model fades them out between 7 and 14 Å, and each sum is of the faded ones, though the chief couplings are given whole. In the model, parallel spins lie 127 meV per spin above this order, with the structure held.", "In the model this order is stable against every small turn, so no spiral, canting or other order lies lower.", "The response is on a k-mesh of 70 points, with a smearing of 0.05 eV.", "Moments on 4d and 5d elements, here Ru, often shrink when they're turned far, which this model leaves out.", "The remaining notes are on the crystal's structure and ground state.", "Without a U, the gap in r²SCAN of a compound with moments on an open d shell can be several times too narrow.", "The ground state leaves out spin–orbit coupling, which is strong on Ru, and can change or remove the moments, and with them the order and any gap."]}, "run_times": {"this_property": ["r²SCAN single point (48 atoms, 32 k-points, spin-polarised, light settings): 21 s on 16 vCPUs (AMD EPYC).", "r²SCAN single point with exchange couplings (48 atoms, 70 k-points, spin-polarised): 14 min on 16 vCPUs (Intel Xeon).", "UppASD, classical Heisenberg Monte Carlo temperature scan with the model's ground state and spin waves (8 spins and 624 couplings per cell, supercells of some thousands of spins): 4.4 min on 2 vCPUs (AMD EPYC).", "Together these used 4.0 vCPU-hours."]}}